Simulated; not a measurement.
{"formula": "ZnV2O6", "space_group": "P-31m", "property": "elastic stiffness", "method": {"name": "r²SCAN, from the stresses under strains of about 1% with the atoms relaxed, at 0 K", "program": "dft", "known_error": "In our tests of r²SCAN on semiconductors and insulators without moments, the bulk modulus was typically 6% from the measured one (167 crystals), and the shear modulus 4%, mostly too high (57)."}, "notes": ["The constants are the independent ones, in Voigt's notation, with x along a and y in the plane of a and b.", "The first three moduli are a polycrystal's, as Hill's means of Reuss's and Voigt's bounds, and they give the sound speeds and the Debye temperature. The hydrostatic bulk modulus is a single crystal's, in the limit of zero pressure. The minimum conductivity is Cahill's estimate of what vibrations alone would carry in the same solid fully disordered, at high temperature, and isn't the crystal's.", "An elastically stable crystal can still have unstable vibrations.", "The remaining notes are on the crystal's structure and ground state.", "The gap in r²SCAN is typically 20 to 30% too narrow, by our tests."], "caution": "The crystal's structure or ground state is in some doubt; see the notes after the results.", "values": {"bulk_modulus_GPa": 165, "shear_modulus_GPa": 71.7, "young_modulus_GPa": 188, "poisson_ratio": 0.31, "elastically_stable": true, "elastic_constants_GPa": {"C11": 346, "C12": 158, "C13": 87.6, "C33": 204, "C44": 49.0, "C15": -5.0}, "density_g_per_cm3": 4.87, "hydrostatic_bulk_modulus_GPa": 156, "bulk_modulus_bounds_GPa": [156, 174], "shear_modulus_bounds_GPa": [67.3, 76.1], "universal_anisotropy_index": 0.77, "bulk_over_shear_modulus": 2.3, "young_moduli_along_x_y_z_GPa": [261, 261, 174], "linear_compressibilities_along_x_y_z_per_TPa": [1.33, 1.33, 3.75], "longitudinal_sound_speed_km_per_s": 7.31, "transverse_sound_speed_km_per_s": 3.84, "mean_sound_speed_km_per_s": 4.29, "debye_temperature_K": 593, "minimum_lattice_thermal_conductivity_W_per_m_K": 1.8}, "measured": ["Measured on ZnV2O6 (monoclinic ambient phase, C2/m): bulk modulus 129 GPa (300 K, high-pressure synchrotron powder XRD).", "Measured on ZnV2O6 (C2): density 4350 kg/m³, or 4.35 g/cm³.", "Measured on ZnV2O6 (C2): density 4.38 g/cm³ (single crystal, X-ray density)."], "structure": {"cell": {"a": 4.834, "c": 4.436}, "sites": [["Zn", "1a", 0, 0, 0], ["V", "2d", "1/3", "2/3", 0.5], ["O", "6k", 0.3564, 0, 0.2703]], "relaxed_in": "r²SCAN", "starting_structure": "a calculated one from the Open Quantum Materials Database"}, "ground_state": {"method": "r²SCAN", "program": "dft", "energy_above_hull_meV_per_atom": 99, "magnetic_order": "none"}, "notes_on_the_results": {"notes": ["The remaining notes are on the crystal's structure and ground state.", "Another structure of this formula, one from the Materials Project in space group C2/m, lies 93 meV per atom below the crystal."]}, "run_times": {"this_property": ["r²SCAN relaxation in a fixed cell for the elastic constants, 4 runs (9 atoms, 252 k-points): from 6 s (4 steps) to 16 s (5 steps) on 16 vCPUs (Intel Xeon), summing to 43 s."]}}